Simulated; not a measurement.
{"title": "H₂O replacing CH₃ on (*O)₂Si(CH₃)₂, on amorphous SiO₂ with 4.1 Si–CH₃ per nm², at site 2", "sort": "exchange of an end group", "process": "chemical etching, by neutral molecules or atoms in a vacuum, with no ions, light or solvent", "equation": "(*O)₂Si(CH₃)₂ + H₂O(g) → (*O)₂Si(CH₃)(OH) + CH₄(g)", "notation": "A star marks an atom that is bound to the rest of the solid, a dot a dangling bond, and (g) one molecule or atom in the gas.", "surface": "amorphous SiO₂ with 4.1 Si–CH₃ per nm². The values are those of this slab's site 2 alone, and a glass's other sites can differ widely, even with the same formula.", "molecules": ["H₂O, water"], "series": [{"series": "A molecule breaks one of a surface atom's bonds (the proton's relay: none; the surface: amorphous SiO₂ with 4.1 Si–CH₃ per nm²; the site: 2; the bond: to CH₃; the atom's end groups: (CH₃)₂; the atom's bonds to the solid: 2)", "what_changes": "the etchant", "here": "H₂O"}], "method": {"slab": "The slab was cut from a glass that the learned potential PET-MAD-S 1.6 quenched from the melt, and that r²SCAN+rVV10 relaxed to zero stress. Its lower part is held, and the cut bonds there are capped with H or OH. That potential chose which silanols to condense, and annealed the top, and r²SCAN+rVV10 then chose among several forms. CH₃ took the place of every silanol's OH, and one Si bears two. For this record DFT relaxed all but the 34 held atoms of the slab's 113 (Si₂₉C₆H₂₄O₅₄), in a periodic cell of 12.05 by 12.04 Å at 91° (1.45 nm²) that is 25 Å high. The cell's sides and the held atoms' places were set beforehand, with our DFT code, another plane-wave PAW code.", "dft": "Plane-wave PAW DFT in VASP 6.6.1, with a cutoff of 500 eV, the Γ point alone, Gaussian smearing of 0.01 eV and a dipole correction. Each gas is one molecule in a box, at the same cutoff. The PAW datasets are VASP's C_GW_new, H_GW, O_GW_new and Si, whose projectors are applied in real space on slabs. Structures were converged on r²SCAN+rVV10's own forces, to 0.03 eV/Å unless a doubt says otherwise, by our optimiser, in which a learned potential only chooses the next point. Each energy is then a single point from a fresh start, with its total moment held at a whole number. Where a closed shell on a slab had orbitals that polarise easily, or a narrow gap, a start with opposed moments was tried too, and a triplet if that won, if the gap was narrow or, in r²SCAN+rVV10, if one atom had filled and empty levels close together. A molecule with a small gap was tried at other total moments. Other methods began from r²SCAN+rVV10's moments, and on a slab kept an open shell's total. The lowest state is given, and that search can miss a lower one. The values in HSE06-D3(BJ), rev-vdW-DF2 and RPBE are such single points on r²SCAN+rVV10's structures, and not those methods' own minima or saddles. RPBE has no dispersion term, so can put a state that dispersion binds, as it does a large adsorbed molecule, far too high. Short launches in RPBE start each run, seed its spins, and print the charges of r²SCAN+rVV10's orbitals, which they then hold still. Their energies and forces, of which VASP can warn, aren't used. HSE06's exact exchange is on VASP's coarser grid (PRECFOCK = Fast), which by an estimate puts about 1% of such cases off by 0.02 to 0.05 eV, or over 10% of a small value.", "search": "Paths were searched with the potential PET-MAD (PET-MAD-S 1.6, learned from r²SCAN without spin), with D3(BJ) added. From 2 choices of reacting atoms it relaxed 112 poses with the bonds half made, tried to climb from 16 of them to saddles, and drove the bonds from 10 other starts, and found 19 paths, repeats included. 3 of the lowest paths were then tried in DFT. The record gives one that runs downhill from the gas if there is one, and otherwise the lowest, preferring those without side reactions. Each saddle has a negative curvature in DFT, and was followed down on both sides. A lower path, or another reaction altogether, may exist. Any barrier between the gas and the path's start wasn't searched for in DFT. Beside those counts, a second search from 40 new starts, with another learned potential, offered DFT no further path. The lowest product was also sought by a second search, from new starts. DFT also relaxed an adsorbed form that an earlier search had met on this surface, for this step or another. That gave the adsorbed complex.", "clusters": "A value “on a cluster” is the slab's in HSE06-D3(BJ), plus the named method's less HSE06-D3(BJ)'s on C2H10O3Si, which is cut from each structure around the reacting atoms, with H on its 2 cut bonds. A gas is its own cluster. Those runs are PySCF's, all-electron and scalar-relativistic (X2C), with density fitting and no counterpoise correction. The functionals are in x2c-TZVPPall with added diffuse functions, and the VV10 and rVV10 terms are evaluated on densities that were converged without them. CCSD(T) is on restricted Hartree–Fock orbitals in x2c-TZVPPall, with a frozen core, and without the empty natural orbitals that MP2 and HSE06 hardly fill. MP2 adds those orbitals and the step to x2c-QZVPPall with diffuse functions, without extrapolating. Whatever the cluster leaves out, such as most of a molecule's binding by dispersion, stays the hybrid's. As a test of the cut, the change from r²SCAN+rVV10 to HSE06-D3(BJ) in the barrier differs by 0.00 eV between cluster and slab, or 0% of that value. In six steps of deposition, ωB97M-V's values on a cluster lay a mean 0.07 eV (6%) from its values on the whole slab in our DFT code, mostly binding more, and 0.19 eV (25%) for one adsorption.", "zero_point_terms": "They are harmonic, from the vibrations of 14 atoms at and around the reacting bonds, with all the others held. DFT's are from central differences of 0.03 Å, which soften the turning of an X–H, so that a free H₂'s or HF's reads up to about 200i cm⁻¹. "}, "known_errors": ["Where 17 saddles from the same search were set against experiments, mostly for small molecules on silicon and metals, r²SCAN+rVV10's energy from the gas was off by 0.38 eV on average (70% of their mean size), and too low in 16. Against seven measured activation energies of eliminations from silanes, halodisilanes and germanes in the gas, r²SCAN+rVV10 with zero-point terms was off by 0.18 eV on average (8%), and missed our mark on the changes between like reactions (0.28 eV off, or about 100% of their mean size). On those molecules ωB97M-V (7%) and CCSD(T) (5%) met our marks. The highest step of one atom's removal didn't predict the measured activation energies of eight whole etches of Si and SiO₂, and missed our mark. Three of those, all by halogens or their atoms, had a stage for which no path to a stable product was found, and the other five were off by 0.8 eV on average (about 80%). These checks, and any counts of repeated searches, are from calculations in our DFT code, another code. The quickest 26 of 28 steps that were searched afresh in both codes had the same sort of outcome, though in one a search found only a part of the path. Their r²SCAN+rVV10 barriers and other energies differed by a mean 0.018 eV (under 2%), and by at most 0.05 eV but for two reaction energies (0.13 and 0.28 eV), whose searches probably found different products. The other 2 weren't compared.", "In a random 44 steps with a whole barrier, a harder search from another seed moved that by a mean 0.04 eV (3%), and lowered no highest saddle by over 0.05 eV, but in two it found only a barrier 0.3 or 0.5 eV (5 or 48%) higher. Of eight with a partial or stray path, it lowered one by 1.05 eV (75% of those barriers' mean). Of 11 with no barrier, it gave a saddle in one. ", "Energies are electronic ones, extrapolated to no smearing, with no zero-point, thermal or entropy terms and no spin–orbit coupling. They hold for this slab and coverage, and the slab's size wasn't varied for this case."], "doubts": ["This is one patch of 1.5 nm² of one glass, whose sites differ from each other and from other patches'. It has strained small rings, and hollows about 5 Å deep. Its CH₃ are crowded, so taking one off can also release strain."], "reacting_bonds": {"mechanism_searched": "The reacting Si atom gains OH, and the C atom from which it parts gains H.", "site_and_mechanism": "directly", "bonds_to_form": ["Si72–O114", "C110–H115"], "bonds_to_break": ["O114–H115", "Si72–C110"]}, "outcome": "One saddle was found on the path.", "values": [{"quantity": "barrier", "definition": "The energy of the saddle less that of the adsorbed complex. The path itself starts 0.06 eV above the latter, and no barrier between those two was calculated.", "eV": {"r²SCAN+rVV10": 2.24, "CCSD(T) on a cluster": 2.54, "HSE06-D3(BJ)": 2.37, "rev-vdW-DF2": 2.19, "RPBE": 2.3, "ωB97M-V on a cluster": 2.43}, "agreement": "The slab's 3 methods with dispersion span 0.18 eV, or 8% of r²SCAN+rVV10's value.", "zero_point_term_to_add_eV": {"r²SCAN+rVV10": -0.09}}, {"quantity": "saddle's energy from the gas", "definition": "The energy of the saddle less that of the reactants apart. It's negative where the saddle lies below the gas's level.", "eV": {"r²SCAN+rVV10": 1.81, "CCSD(T) on a cluster": 2.15, "HSE06-D3(BJ)": 1.95, "rev-vdW-DF2": 1.78, "RPBE": 2.29, "ωB97M-V on a cluster": 2.03}, "agreement": "The slab's 3 methods with dispersion agree on the sign, and span 0.17 eV, or 9% of r²SCAN+rVV10's value. RPBE, without dispersion, has the same sign as r²SCAN+rVV10.", "zero_point_term_to_add_eV": {"r²SCAN+rVV10": -0.02}}, {"quantity": "reverse barrier", "definition": "The energy of the saddle less that of the path's end.", "eV": {"r²SCAN+rVV10": 3.3, "CCSD(T) on a cluster": 3.62, "HSE06-D3(BJ)": 3.36, "rev-vdW-DF2": 3.16, "RPBE": 3.3, "ωB97M-V on a cluster": 3.48}, "agreement": "The slab's 3 methods with dispersion span 0.20 eV, or 6% of r²SCAN+rVV10's value.", "zero_point_term_to_add_eV": {"r²SCAN+rVV10": -0.08}}, {"quantity": "adsorption energy", "definition": "The energy of the adsorbed complex less that of the reactants apart. It's negative where the gas binds, before it reacts. Only places near the reacting sites were searched.", "eV": {"r²SCAN+rVV10": -0.44, "CCSD(T) on a cluster": -0.39, "HSE06-D3(BJ)": -0.41, "rev-vdW-DF2": -0.41, "RPBE": -0.01, "ωB97M-V on a cluster": -0.41}, "agreement": "The slab's 3 methods with dispersion agree on the sign, and span 0.03 eV, or 7% of r²SCAN+rVV10's value.", "zero_point_term_to_add_eV": {"r²SCAN+rVV10": 0.07}}, {"quantity": "reaction energy", "definition": "The energy of the products apart less that of the reactants apart. It's negative where the step releases energy. The surface after was relaxed from this path's end, and may not be in its lowest form.", "eV": {"r²SCAN+rVV10": -1.23, "CCSD(T) on a cluster": -1.19, "HSE06-D3(BJ)": -1.11, "rev-vdW-DF2": -1.12, "RPBE": -1.2, "ωB97M-V on a cluster": -1.17}, "agreement": "The slab's 3 methods with dispersion agree on the sign, and span 0.12 eV, or 10% of r²SCAN+rVV10's value. RPBE, without dispersion, has the same sign as r²SCAN+rVV10.", "zero_point_term_to_add_eV": {"r²SCAN+rVV10": 0.03}}, {"quantity": "reaction energy to the lowest product found", "definition": "The same equation's energy, to the lowest product of a separate search over sites and conformers, which a learned potential proposed and DFT relaxed. No path to that product was calculated. This case's series take this value. Its route or site: directly. In it Si72 is bonded to O60, O114, O70 and C110; O114 is bonded to H116 and Si72.", "eV": {"r²SCAN+rVV10": -1.9, "HSE06-D3(BJ)": -1.77, "rev-vdW-DF2": -1.8, "RPBE": -1.97}, "agreement": "The slab's 3 methods with dispersion agree on the sign, and span 0.13 eV, or 7% of r²SCAN+rVV10's value. RPBE, without dispersion, has the same sign as r²SCAN+rVV10."}, {"quantity": "reaction energy before anything leaves", "definition": "The energy of the path's end less that of the reactants apart.", "eV": {"r²SCAN+rVV10": -1.5, "CCSD(T) on a cluster": -1.48, "HSE06-D3(BJ)": -1.4, "rev-vdW-DF2": -1.38, "RPBE": -1.01, "ωB97M-V on a cluster": -1.45}, "agreement": "The slab's 3 methods with dispersion agree on the sign, and span 0.12 eV, or 8% of r²SCAN+rVV10's value. RPBE, without dispersion, has the same sign as r²SCAN+rVV10.", "zero_point_term_to_add_eV": {"r²SCAN+rVV10": 0.06}}, {"quantity": "desorption energy of what leaves", "definition": "The energy of the products apart less that of the path's end. It includes the surface's relaxation afterwards, and no barrier to it was searched for. In r²SCAN+rVV10 its surface after the step lies 0.67 eV above the lowest product found, so a better way to the gas may need up to that much less.", "eV": {"r²SCAN+rVV10": 0.27, "CCSD(T) on a cluster": 0.28, "HSE06-D3(BJ)": 0.29, "rev-vdW-DF2": 0.26, "RPBE": -0.19, "ωB97M-V on a cluster": 0.28}, "agreement": "The slab's 3 methods with dispersion agree on the sign, and span 0.03 eV, or 11% of r²SCAN+rVV10's value. RPBE, without dispersion, has the opposite sign to r²SCAN+rVV10.", "zero_point_term_to_add_eV": {"r²SCAN+rVV10": -0.04}}], "rate_constants": {"about": "log₁₀ of rates in s⁻¹ over one saddle at one site, by harmonic transition-state theory. Each takes its method's energies, and r²SCAN+rVV10's quantum vibrations of the atoms that the zero-point terms cover, with those under 50 cm⁻¹ raised to that. The spread is that of the methods with dispersion. It isn't the whole error, since tunnelling, other paths, anharmonic motion and the other atoms' entropy are left out. None is given where a barrier is too low for the theory, or from a molecule that the method binds by under 3kT. They haven't been checked against measurements, and aren't rates of growth or etching.", "tables": [{"of": "From the gas over the saddle. It's for a free site and an ideal gas at 1 Torr, and holds while adsorbed molecules mostly desorb again. None is given where they would mostly fill the site.", "rates": [{"celsius": 25, "log10_per_second": {"r²SCAN+rVV10": -27.8, "CCSD(T) on a cluster": -33.5, "HSE06-D3(BJ)": -30.3, "rev-vdW-DF2": -27.3, "RPBE": -36.0, "ωB97M-V on a cluster": -31.5}, "spread_in_decades": 6.2}, {"celsius": 250, "log10_per_second": {"r²SCAN+rVV10": -15.0, "CCSD(T) on a cluster": -18.3, "HSE06-D3(BJ)": -16.4, "rev-vdW-DF2": -14.8, "RPBE": -19.7, "ωB97M-V on a cluster": -17.1}, "spread_in_decades": 3.5}, {"celsius": 600, "log10_per_second": {"r²SCAN+rVV10": -8.1, "CCSD(T) on a cluster": -10.0, "HSE06-D3(BJ)": -8.9, "rev-vdW-DF2": -7.9, "RPBE": -10.9, "ωB97M-V on a cluster": -9.3}, "spread_in_decades": 2.1}]}, {"of": "From the adsorbed complex over the saddle. The molecule can desorb instead, so this doesn't rank gases by how readily they react.", "rates": [{"celsius": 25, "log10_per_second": {"r²SCAN+rVV10": -25.0, "CCSD(T) on a cluster": -30.0, "HSE06-D3(BJ)": -27.1, "rev-vdW-DF2": -24.0, "RPBE": null, "ωB97M-V on a cluster": -28.2}, "spread_in_decades": 6.0}, {"celsius": 250, "log10_per_second": {"r²SCAN+rVV10": -9.5, "CCSD(T) on a cluster": -12.4, "HSE06-D3(BJ)": -10.7, "rev-vdW-DF2": -9.0, "RPBE": null, "ωB97M-V on a cluster": -11.4}, "spread_in_decades": 3.4}, {"celsius": 600, "log10_per_second": {"r²SCAN+rVV10": -1.3, "CCSD(T) on a cluster": -3.1, "HSE06-D3(BJ)": -2.1, "rev-vdW-DF2": -1.0, "RPBE": null, "ωB97M-V on a cluster": -2.5}, "spread_in_decades": 2.1}]}, {"of": "Backwards from the path's end over the saddle. The molecule can desorb instead, so this doesn't rank gases by how readily they react.", "rates": [{"celsius": 25, "log10_per_second": {"r²SCAN+rVV10": -43.5, "CCSD(T) on a cluster": -48.9, "HSE06-D3(BJ)": -44.4, "rev-vdW-DF2": -41.1, "RPBE": null, "ωB97M-V on a cluster": -46.5}, "spread_in_decades": 7.8}, {"celsius": 250, "log10_per_second": {"r²SCAN+rVV10": -20.4, "CCSD(T) on a cluster": -23.5, "HSE06-D3(BJ)": -21.0, "rev-vdW-DF2": -19.1, "RPBE": null, "ωB97M-V on a cluster": -22.1}, "spread_in_decades": 4.4}, {"celsius": 600, "log10_per_second": {"r²SCAN+rVV10": -8.1, "CCSD(T) on a cluster": -10.0, "HSE06-D3(BJ)": -8.4, "rev-vdW-DF2": null, "RPBE": null, "ωB97M-V on a cluster": -9.1}}]}]}, "states": {"about": "All of these are r²SCAN+rVV10's, unless a key names another method. An atom's number is its place in the cell, and a bonded neighbour is any atom within about 1.3 times the sum of the covalent radii, which at a saddle can be a mere contact. Energies count from the surface before the step, with any arriving gas far away. An imaginary wavenumber is from DFT's curvature along a direction that the optimiser's model gave, so its size is roughly a lower limit. Stiff vibrations are the harmonic ones above 1300 cm⁻¹, of the atoms around the reacting bonds alone. A slab's gap and edges are those of the whole thin slab at its k-points, surface states and underside included, so they aren't the material's own. Where a molecule has no bound empty level, its LUMO is a state of its box. The dipole is the whole cell's, and is positive where its positive end is on top. Bader's charges are from VASP's smooth valence density, in basins that critic2 found, and in tests lay up to 0.23 e from those of our DFT code (about 6% of Si's, and 10% of H's). ", "in_order": [{"state": "the surface before the step", "is": "a minimum", "lengths_Å": {"Si72–C110": 1.85}, "bonded_neighbours_Å": {"Si72": "O60 1.64, O70 1.65, C98 1.84, C110 1.85", "C110": "H111 1.09, H112 1.09, H113 1.09, Si72 1.85"}, "bader_charges_e": {"Si72": 3.02, "C110": -0.74}, "gap_eV": {"r²SCAN+rVV10": 6.14, "HSE06-D3(BJ)": 6.96}, "band_edges_from_the_vacuum_eV": {"r²SCAN+rVV10": {"highest_filled": -7.25, "lowest_empty": -1.11}, "HSE06-D3(BJ)": {"highest_filled": -7.94, "lowest_empty": -0.98}}, "dipole_e_Å": 0.11}, {"state": "the arriving gas", "is": "a molecule of H₂O", "lengths_Å": {"O114–H115": 0.96}, "stiff_vibrations_per_cm": [1629, 3778, 3882], "bonded_neighbours_Å": {"O114": "H115 0.96, H116 0.96", "H115": "O114 0.96"}, "bader_charges_e": {"O114": -1.25, "H115": 0.62}, "homo_lumo_gap_eV": {"r²SCAN+rVV10": 7.19, "HSE06-D3(BJ)": 7.95}}, {"state": "the adsorbed complex", "is": "a minimum off the path, the lowest that was found with the gas whole, which may lie at another site", "energy_eV": -0.44, "lengths_Å": {"O114–H115": 0.97, "H115–O63": 2.1, "H116–O38": 2.13}, "bonded_neighbours_Å": {"O38": "Si34 1.64, Si45 1.65", "O63": "Si48 1.63, Si74 1.67", "O114": "H115 0.97, H116 0.97", "H115": "O114 0.97", "H116": "O114 0.97"}, "bader_charges_e": {"O38": -1.62, "O63": -1.63, "O114": -1.28, "H115": 0.63, "H116": 0.64, "sum over the atoms from the gas": -0.02}, "gap_eV": {"r²SCAN+rVV10": 5.63, "HSE06-D3(BJ)": 6.78}, "dipole_e_Å": -0.02}, {"state": "the path's start", "is": "a minimum", "energy_eV": -0.37, "lengths_Å": {"Si72–O114": 4.56, "C110–H115": 3.78, "O114–H115": 0.96, "Si72–C110": 1.84}}, {"state": "the saddle", "is": "a saddle", "energy_eV": 1.81, "lengths_Å": {"Si72–O114": 1.9, "C110–H115": 1.35, "O114–H115": 1.23, "Si72–C110": 2.19}, "angles_deg": {"H115–O114–Si72": 68, "C110–Si72–O114": 76, "O114–H115–C110": 157, "Si72–C110–H115": 57}, "imaginary_wavenumber_per_cm": 1171, "bonded_neighbours_Å": {"Si72": "O60 1.68, O70 1.68, O114 1.90, C98 1.84, C110 2.19, H115 1.85", "C110": "H113 1.09, H111 1.09, H112 1.10, H115 1.35, Si72 2.19", "O114": "H116 0.97, H115 1.23, Si72 1.90", "H115": "O114 1.23, C110 1.35, Si72 1.85"}, "bader_charges_e": {"Si72": 3.05, "C110": -0.64, "O114": -1.38, "H115": 0.46}, "gap_eV": {"r²SCAN+rVV10": 5.65, "HSE06-D3(BJ)": 6.43}, "dipole_e_Å": 0.16}, {"state": "the path's end", "is": "a minimum", "energy_eV": -1.5, "lengths_Å": {"Si72–O114": 1.63, "C110–H115": 1.09, "O114–H115": 2.89, "Si72–C110": 4.11}, "bonded_neighbours_Å": {"Si72": "O114 1.63, O60 1.63, O70 1.64, C98 1.84", "C110": "H111 1.09, H113 1.09, H112 1.09, H115 1.09", "O114": "H116 0.96, Si72 1.63", "H115": "C110 1.09"}, "bader_charges_e": {"Si72": 3.13, "C110": -0.12, "O114": -1.47, "H115": 0.02}, "gap_eV": {"r²SCAN+rVV10": 6.38, "HSE06-D3(BJ)": 7.33}, "dipole_e_Å": -0.07}, {"state": "the surface after the step", "is": "a minimum", "lengths_Å": {"Si72–O114": 1.63}, "stiff_vibrations_per_cm": [1437, 1486, 3071, 3143, 3268, 3847], "bonded_neighbours_Å": {"Si72": "O114 1.63, O60 1.63, O70 1.64, C98 1.83", "O114": "H116 0.96, Si72 1.63"}, "bader_charges_e": {"Si72": 3.13, "O114": -1.45}, "gap_eV": {"r²SCAN+rVV10": 6.41, "HSE06-D3(BJ)": 7.33}, "band_edges_from_the_vacuum_eV": {"r²SCAN+rVV10": {"highest_filled": -7.73, "lowest_empty": -1.32}, "HSE06-D3(BJ)": {"highest_filled": -8.5, "lowest_empty": -1.18}}, "dipole_e_Å": -0.05}, {"state": "the leaving gas", "is": "a molecule of CH₄", "lengths_Å": {"C110–H115": 1.09}, "bonded_neighbours_Å": {"C110": "H111 1.09, H115 1.09, H113 1.09, H112 1.09", "H115": "C110 1.09"}, "bader_charges_e": {"C110": 0.05, "H115": -0.03}, "homo_lumo_gap_eV": {"r²SCAN+rVV10": 9.68, "HSE06-D3(BJ)": 10.16}}]}, "structures": {"about": "Positions in Å of the reacting groups and the atoms that hold them, with the vacuum along +z. The minima and saddles are r²SCAN+rVV10's. The slab is periodic in its plane, so two bonded atoms may be printed a cell apart.", "the path's start": "O60 8.07 6.00 13.08; O70 9.75 6.98 15.00; Si72 8.58 5.86 14.63; C98 9.47 4.26 14.76; C110 7.13 6.15 15.75; H111 6.33 5.45 15.52; H112 7.40 6.05 16.80; H113 6.74 7.16 15.60; O114 10.03 9.56 16.86; H115 9.48 9.07 16.24; H116 10.92 9.26 16.63", "the saddle": "O60 8.06 6.03 13.12; O70 9.65 7.08 14.81; Si72 8.47 5.89 14.74; C98 9.35 4.27 14.77; C110 6.31 5.76 15.02; H111 6.25 4.84 14.44; H112 5.65 5.60 15.89; H113 5.90 6.59 14.44; O114 8.24 6.14 16.61; H115 7.16 6.07 16.02; H116 8.51 7.02 16.89", "the path's end": "O60 8.06 6.00 13.07; O70 9.75 6.98 14.99; Si72 8.60 5.88 14.61; C98 9.43 4.25 14.79; C110 4.59 4.99 14.41; H111 3.79 4.34 14.05; H112 4.18 5.98 14.58; H113 5.37 5.02 13.66; O114 7.36 6.18 15.63; H115 4.98 4.57 15.35; H116 6.48 5.99 15.30"}, "run_times": ["search for the step's paths with the learned potential PET-MAD and D3(BJ) (116 atoms): 2,667 s on 16 vCPUs (AMD EPYC).", "starts for a second search with the learned potential PET-MAD and D3(BJ) (116 atoms): 426 s on 8 vCPUs (AMD EPYC).", "searches for saddles and their ends with a learned potential, and not DFT (116 atoms): 93 s on one shared H100.", "search for the lowest product with the learned potential PET-MAD and D3(BJ) (116 atoms): 662 s on 16 vCPUs (AMD EPYC).", "first guesses at the step's saddles with the learned potential PET-MAD and D3(BJ) (116 atoms): 598 s on 16 vCPUs (AMD EPYC).", "relaxations with a learned potential, and not DFT (111 atoms): 38 s on one shared H100.", "checks of the proposed structures with the learned potential PET-MAD and D3(BJ) (116 atoms): 54 s on 8 vCPUs (AMD EPYC).", "single points of a molecule or a capped cluster in HSE06-D3(BJ), ωB97M-V, r²SCAN+rVV10, in a triple-zeta basis, in PySCF, 7 runs (3 to 16 atoms): 12 to 131 s each on 8 vCPUs (AMD EPYC).", "CCSD(T) of a molecule or a capped cluster in a triple-zeta basis, with MP2 in a quadruple-zeta one, in PySCF, 7 runs (3 to 16 atoms): 6 to 265 s each on 8 vCPUs (AMD EPYC, Intel Xeon)."]}